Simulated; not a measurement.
{"defect": "O in place of N", "place": "in the electrode's outer plane at interface 1", "stack": "monoclinic HfO₂(010) between TiN(001) electrodes with 7.5 more O per nm²", "series": ["The electrode's outermost N site at interface 1, in a stack of monoclinic HfO₂(010) between TiN(001) electrodes with 7.5 more O per nm², by what takes it", "O in place of N, in a stack of monoclinic HfO₂(010) between TiN(001) electrodes with 7.5 more O per nm², by its depth"], "model": "The clean cell has 304 atoms and an area of 107 Å², with sides of 10.6 and 10.7 Å. It repeats the electrode and the oxide with no vacuum, so it's a shorted capacitor with two interfaces, whose outer planes of metal are 21.9 Å apart. The electrode is 5 atomic planes of rock-salt TiN(001). It's strained by +2.5% and −3.0% in the plane, to fit the oxide, which has r²SCAN's lattice. The oxide has 8 O atoms beyond its formula for each interface. From interface 1 to 2, its planes of 8 cations have 16, 16, 16, 16, 16, 16, 16 and 16 O atoms before, between and after them. The learned potential PET-MAD annealed its faces from 2200 K, with springs that kept the electrode whole and the layers from mixing. r²SCAN took the lowest of 3 such stacks, tried 14 local disturbances on it (none of the last round lowered it by over 0.06 eV), and relaxed its atoms and period. It is one model, and a real interface has many structures.", "method": "Plane-wave PAW DFT, with waves that fade out about a cutoff of 510 eV and end at 561, a shifted 2×2×1 k-mesh and 0.2 eV of Gaussian smearing, extrapolated to none. The meta-GGA r²SCAN relaxed all the atoms. The screened hybrid HSE06, the meta-GGA LAK and the GGA PBEsol are single points on its structures. Each functional's last run had a search for lower electronic states, and a free spin unless a note says otherwise. A hybrid gives the oxide the widest gap of these, and is the least suited to the metal. The learned potential PET-MAD relaxed 15 starts at this site. r²SCAN relaxed 3 of the resulting forms. Before r²SCAN's lowest form was chosen, another learned potential relaxed 64 distortions of the best so far, which gave no new form to try. The lattice is the clean stack's. Every formation energy includes r²SCAN's step to a 4×4×1 mesh, which is −0.05 eV. The oxide's band edges are its bulk's in the same functional, lined up by the potential at its inner atoms. The cell is neutral, so any charge on the defect comes from the electrodes, whose Fermi level sets it. Every value is for this cell's 9.4 × 10¹³ defects per cm², with no correction to a lone defect. Inside the oxide that density favours smaller charges, lowers a positive defect's levels and raises a negative one's. No value has vibrations or temperature.", "known_errors": "Against 10 measured barriers for electrons, in stacks with stoichiometric interfaces, HSE06 was 1.34 eV off on average (42% of their size), mostly too low. That failed our check, as it did no better between like cases than predicting no change. Against 8 measured barriers for electrons, in stacks with oxidised interfaces, HSE06 was 0.80 eV off on average (25% of their size), mostly too low. That failed our check, as it did no better between like cases than predicting no change. A defect's shift of the barrier had the measured sign in 9 of 9 cases in HSE06, as a median over sites, though 7 of those medians were under 0.1 eV. No formation energy or size of a shift was checked. Where this model's barriers differ from a real gate's, a defect inside the oxide can take another charge there, and its energy differs by about its charge times that. In r²SCAN, doubling the cell's area (at one k-point) lowered the formation energies of charged defects inside the oxide by 0.07 to 0.21 eV in HfO₂ (four cases, averaging 3.5% of their mean size) and by 0.4 to 0.5 eV in SiO₂ (three, 23%). It moved two in amorphous Al₂O₃ by −0.1 and +0.7 eV, the second of which had rebuilt the small cell's glass, and two at an interface by up to 0.06 eV. A harder search, from other random starts, agreed within 0.02 eV in 22 of 23 sampled cases, and lowered one O vacancy in a glass by 1.4 eV (23%). Both used only PET-MAD. Further starts from another learned potential lowered 5 of 50 cases by over 0.1 eV, by a median of 0.4 eV (19%) and up to 4.8, and the method says whether this case had those. No search annealed, so a lower form can still be missed, above all in a glass.", "conventions": "A formation energy exchanges atoms with O₂ molecules and N₂ molecules. Edges and peaks count from the Fermi level, and the near atoms' places from the defect, with z rising through the oxide from interface 1 to 2. The barrier runs from the Fermi level to the oxide's conduction edge. The bands' shift fades towards a far electrode because the two are shorted. The barrier's shift follows that of the bands back to the nearer interface, and a positive one raises the electrode's effective work function.", "the_site_in_the_clean_stack_in_r²SCAN": [{"atom": "N106", "bonds_angstrom": ["Ti 2.04", "Ti 2.08", "Ti 2.13", "Ti 2.20", "Ti 2.41"], "bader_charge": -1.6}], "formation_energy_eV": {"HSE06": -2.76, "LAK": -2.95, "r²SCAN": -2.9, "PBEsol": -2.89}, "electron_barrier_of_the_clean_interface_eV": {"HSE06": 2.23, "LAK": 2.04, "r²SCAN": 1.93, "PBEsol": 1.67}, "shift_of_that_barrier_eV": {"HSE06": -0.01, "LAK": 0.0, "r²SCAN": 0.0, "PBEsol": 0.0}, "agreement_of_the_functionals": {"formation_energy": "the same sign in all, with a spread of 0.19 eV, or 7% of its mean size", "shift_of_the_barrier": "within 0.02 eV of zero in all, with a spread of 0.01 eV"}, "relaxed_structure": {"r²SCAN": {"bonds_angstrom": {"O305": {"Ti110": 2.01, "Ti91": 2.04, "Ti105": 2.28, "Ti111": 2.31}}, "new_bonds_between_host_atoms_angstrom": {"N99–Ti103": 2.42, "N100–Ti103": 2.46}, "largest_move_of_a_host_atom_angstrom": {"within 5 Å": 0.32, "beyond": 0.22}, "near_atoms_angstrom": {"O305": [0.0, 0.0, 0.0], "Ti110": [0.35, 1.86, 0.66], "Ti91": [-0.03, -0.22, -2.03], "Ti105": [2.16, -0.7, 0.25], "Ti111": [-2.19, 0.29, 0.65], "O126": [-0.44, -1.34, 2.29], "O294": [-1.12, 1.19, 2.14], "N98": [2.35, 1.44, 0.02], "N78": [0.31, 1.88, -2.08], "N79": [-2.06, 0.17, -1.97], "N99": [-1.76, 2.27, 0.0], "Ti118": [-0.22, -2.73, 0.96], "N75": [2.06, -0.65, -1.98], "N107": [-2.38, -1.89, 0.16], "N88": [-0.34, -2.3, -2.07], "O123": [2.1, -0.74, 2.19], "N102": [1.72, -2.7, -0.01]}}}, "electrons": {"HSE06": {"oxide_edges_nearest_the_defect_in_the_clean_stack_eV": {"valence": -3.45, "conduction": 2.23}, "bader_charges": {"O305": -1.35, "Ti110": 2.21, "Ti91": 2.0, "Ti105": 2.13, "Ti111": 2.24}, "their_changes_from_the_clean_stack": {"Ti110": 0.06, "Ti91": -0.01, "Ti105": 0.03, "Ti111": 0.02}, "spin_on_the_near_atoms_muB": 0.0, "shift_of_the_oxide's_bands_eV_by_distance_from_that_interface": {"5 Å": -0.01, "8 Å": -0.02, "11 Å": -0.02, "14 Å": -0.02, "17 Å": -0.02}}, "LAK": {"oxide_edges_nearest_the_defect_in_the_clean_stack_eV": {"valence": -2.76, "conduction": 2.04}, "bader_charges": {"O305": -1.33, "Ti110": 2.18, "Ti91": 2.02, "Ti105": 2.12, "Ti111": 2.21}, "their_changes_from_the_clean_stack": {"Ti110": 0.05, "Ti91": -0.01, "Ti105": 0.01, "Ti111": 0.01}, "spin_on_the_near_atoms_muB": 0.0, "shift_of_the_oxide's_bands_eV_by_distance_from_that_interface": {"5 Å": 0.0, "8 Å": -0.01, "11 Å": -0.01, "14 Å": -0.01, "17 Å": -0.02}}, "r²SCAN": {"oxide_edges_nearest_the_defect_in_the_clean_stack_eV": {"valence": -2.65, "conduction": 1.93}, "bader_charges": {"O305": -1.31, "Ti110": 2.13, "Ti91": 1.95, "Ti105": 2.06, "Ti111": 2.16}, "their_changes_from_the_clean_stack": {"Ti110": 0.05, "Ti91": 0.0, "Ti105": 0.02, "Ti111": 0.01}, "spin_on_the_near_atoms_muB": 0.0, "shift_of_the_oxide's_bands_eV_by_distance_from_that_interface": {"5 Å": 0.0, "8 Å": -0.01, "11 Å": -0.01, "14 Å": -0.01, "17 Å": -0.02}}, "PBEsol": {"oxide_edges_nearest_the_defect_in_the_clean_stack_eV": {"valence": -2.3, "conduction": 1.67}, "bader_charges": {"O305": -1.25, "Ti110": 2.03, "Ti91": 1.85, "Ti105": 1.95, "Ti111": 2.06}, "their_changes_from_the_clean_stack": {"Ti110": 0.05, "Ti91": 0.0, "Ti105": 0.02, "Ti111": 0.02}, "spin_on_the_near_atoms_muB": 0.0, "shift_of_the_oxide's_bands_eV_by_distance_from_that_interface": {"5 Å": 0.0, "8 Å": -0.01, "11 Å": -0.01, "14 Å": -0.01, "17 Å": -0.02}}}, "run_times": ["search of the defect's forms with the learned potential PET-MAD (304 atoms): 245 s on 16 vCPUs (Intel Xeon).", "relaxation with r²SCAN, 4 runs (304 atoms): 142 to 421 s each on 16 vCPUs (AMD EPYC).", "single point with r²SCAN, 4 runs (304 atoms): 318 to 1,223 s each on 32 vCPUs (AMD EPYC).", "relaxations with a learned potential, and not DFT (304 atoms): 15 s on one shared H100.", "single point with HSE06, 2 runs (304 atoms): 524 to 545 s each on one H200.", "single point with LAK, 2 runs (304 atoms): 719 to 1,062 s each on 32 vCPUs (AMD EPYC).", "single point with PBEsol, 2 runs (304 atoms): 434 to 613 s each on 32 vCPUs (AMD EPYC)."]}